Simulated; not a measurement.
{"formula": "Ba4Pt2I", "space_group": "R-3m", "property": "orbital make-up of the electronic states", "method": {"name": "r²SCAN+rVV10, with Löwdin's projections of the states", "program": "our DFT code", "known_error": "In our tests on 61 crystals, our DFT code and VASP agreed within 0.05 eV on a centre and 1 point on a share nine times in ten, but another choice of orbitals often changes a share by 10 to 60% of itself, and typically moves a centre by 0.1 eV, or by 0.3 for an early metal's d and 0.7 for a metal's p."}, "notes": ["Our DFT code projects the states on free atoms' orbitals, made orthogonal by Löwdin's method, and our own script averages over energy, so counts and shares are approximate.", "A shell's centre is the mean energy of the middle 80% of its filled states, over all its element's atoms, and its marks are the means around their 10% and 90% points. Its count includes its share of the bonds, so a formally empty shell has one too.", "Energies are from the Fermi level, and states are counted down to −12 eV, or −17 for Ba 5p and I 5p. A shell may have gaps between its marks, so its centre is a mean and needn't be a level. Weight in a distant band can pull a mark far out, and the centre too.", "Densities of states are of both spins, and are converged to about 5%, except beside narrow peaks and in dips. Those at the Fermi level are averaged over about 0.1 eV, so beside a steep edge they take in its tail.", "The rest of the states lies in shells that aren't named, such as most elements' outer s, or in no orbital, as between the atoms. Most metals' empty p shells aren't projected on, so their neighbours' counts and shares take in part of that weight.", "The empty d shell of Ba is projected on for the shares, and not for the counts.", "The d shell of Ba is wide enough to take in part of the neighbours' states, so its weight at the Fermi level can be too high.", "These states are calculated without spin–orbit coupling, which would split Ba 5p, I 5p and Pt 5d."], "values": {"filled_shells": {"Ba 5p": {"electrons_per_atom": 6.0, "centre_eV": -14.14, "lower_mark_eV": -14.4, "upper_mark_eV": -13.9}, "Pt 5d": {"electrons_per_atom": 9.5, "centre_eV": -2.94, "lower_mark_eV": -3.3, "upper_mark_eV": -2.7}, "I 5p": {"electrons_per_atom": 5.7, "centre_eV": -4.72, "lower_mark_eV": -5.2, "upper_mark_eV": -4.0}}, "states_at_the_fermi_level_per_eV_per_atom": 0.45, "mean_states_per_eV_per_atom_in_ranges_from_the_fermi_level": {"−1.5 to 0 eV": 0.29, "−0.3 to 0 eV": 0.44, "0 to 0.3 eV": 0.43, "0 to 1.5 eV": 0.85}, "shares_at_the_fermi_level_percent": {"Ba 5d": 70, "Pt 5d": 2, "I 5p": 1, "the rest": 27}, "states_at_the_fermi_level_per_eV_per_atom_of_its_element": {"Ba 5d": 0.55, "Pt 5d": 0.032, "I 5p": 0.042}}, "structure": {"cell": {"a": 4.55, "c": 47.538}, "sites": [["Ba", "6c", 0, 0, 0.1246], ["Ba", "6c", 0, 0, 0.2798], ["Pt", "6c", 0, 0, 0.4225], ["I", "3a", 0, 0, 0]], "relaxed_in": "r²SCAN+rVV10", "starting_structure": "a calculated one from the Alexandria database"}, "ground_state": {"method": "r²SCAN+rVV10", "program": "our DFT code", "energy_above_hull_meV_per_atom": 0, "magnetic_order": "none"}, "notes_on_the_results": {"notes": ["Within 1.5 eV of the Fermi level the density of states, per eV and atom and averaged over about 0.1 eV, is highest (1.60) at +1.15 eV. Unaveraged, it is under 0.002, as in a gap or a very light band, from about −2.67 to −1.42 eV."]}, "run_times": {"this_property": ["Our DFT code, r²SCAN+rVV10 single point with density of states, 2 runs (7 atoms, 9×9×9 k-mesh, 17×17×17 k-mesh for the density of states): 81 to 93 s each on 16 vCPUs (Intel Xeon).", "Of these, the runs added for the analysis of the shells (methods run: r²SCAN+rVV10) used 22 vCPU-minutes.", "Of these, the runs added for the analysis of the Fermi level (methods run: r²SCAN+rVV10) used 25 vCPU-minutes.", "A calculation may also rest on runs that weren't added for it."]}}